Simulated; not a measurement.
{"formula": "Pt3Ge2", "space_group": "Pnma", "property": "Bader charges", "method": {"name": "r²SCAN, with Bader's analysis of the density", "program": "our DFT code", "known_error": "In our tests on over 100 crystals, our DFT code's and VASP's mean charges of an element differed by 0.01 e in the median, and by about 0.3 e at most, in perchlorates, where our DFT code's match a calculation with all the electrons."}, "notes": ["A Bader charge is not an oxidation state: in a salt it's usually smaller, and in an alloy it also counts how the atoms share the space.", "Our own script averages the atoms' charges, and gives any maximum of the density on a bond between two like atoms of a non-metal or metalloid to those atoms.", "Electrons between the atoms, as in an electride, count as an atom's unless the density has a maximum there.", "The values leave out spin–orbit coupling."], "values": {"mean_charges_e": {"Pt": -0.47, "Ge": 0.71}, "mean_basin_volumes_Å3": {"Pt": 18.3, "Ge": 12.7}}, "structure": {"cell": {"a": 12.304, "b": 7.576, "c": 6.913}, "sites": [["Pt", "4c", 0.2152, 0.25, 0.1515], ["Pt", "4c", 0.2169, 0.25, 0.5936], ["Pt", "8d", 0.0889, 0.5593, 0.1272], ["Pt", "8d", 0.0911, 0.5583, 0.6241], ["Ge", "4c", 0.0063, 0.25, 0.1271], ["Ge", "4c", 0.0088, 0.25, 0.6216], ["Ge", "8d", 0.2462, 0.0243, 0.8744]], "relaxed_in": "r²SCAN", "starting_structure": "a measured one from the Crystallography Open Database"}, "ground_state": {"method": "r²SCAN", "program": "our DFT code", "energy_above_hull_meV_per_atom": 5, "magnetic_order": "none"}, "run_times": {"this_property": ["Our DFT code, r²SCAN single point with Bader charges (40 atoms, 150 k-points): 61 s on 16 vCPUs (AMD EPYC)."]}}